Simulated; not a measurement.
{"formula": "Rb2SnO3", "space_group": "Cmcm", "property": "refractive index and optical absorption", "method": {"name": "r²SCAN by independent particles, moved to HSE06's gap, without excitons, local fields, phonons or spin–orbit coupling", "program": "dft", "known_error": "In our tests on 54 crystals with direct gaps over 1.2 eV, it missed the refractive index measured below the gap by 3% on average, while Abbe numbers were about a quarter too high, and absorption near the edge was often only half the measured."}, "notes": ["The onsets share the error of HSE06's gap. In our tests on 31 oxides and halides of Zn, Cd, Ga, In, Ge, Sn or Sb, HSE06's gap was nearly always narrower than the measured one, by 0.55 eV on average.", "The remaining notes are on the crystal's structure and ground state.", "The gap in r²SCAN is typically 20 to 30% too narrow, by our tests."], "structure": {"cell": {"a": 10.663, "b": 7.472, "c": 5.767}, "sites": [["Rb", "8g", 0.1607, 0.1424, 0.25], ["Sn", "4c", 0, 0.5862, 0.25], ["O", "4c", 0, 0.8453, 0.25], ["O", "8e", 0.3746, 0, 0]], "relaxed_in": "r²SCAN", "starting_structure": "a calculated one from the Open Quantum Materials Database"}, "values": {"refractive_index_at_long_wavelengths": 1.74, "electronic_permittivity": 3.01, "refractive_index_at_589_nm": 1.77, "refractive_index_at_589_nm_by_polarisation": {"along a": 1.76, "along b": 1.76, "along c": 1.78}, "birefringence_at_long_wavelengths": 0.016, "birefringence_at_589_nm": 0.02, "abbe_number": 32, "onset_of_direct_absorption_at_1_per_μm_eV": 4.17, "onset_above_band_gap_eV": 0.23, "onset_of_direct_absorption_at_10_per_μm_eV": 4.97, "direct_absorption_at_589_nm_per_μm": 0, "efficiency_of_an_ideal_solar_cell_0.5_μm_thick_by_direct_absorption_percent": 0.0}, "ground_state": {"method": "r²SCAN", "program": "dft", "energy_above_hull_meV_per_atom": 0, "magnetic_order": "none"}, "notes_on_the_results": {"notes": ["Every transition is moved up by 0.96 eV, which makes the least direct gap 3.93 eV, as in HSE06. That is also its band gap.", "The transition across r²SCAN's least direct gap, at Γ, is weak: its Kane energy 2|p|²/m is 0.65 eV, as a mean over polarisations (0.00 along a, 0.00 along b and 1.9 along c). The first transition at that point whose mean Kane energy is 1 eV or more lies 0.40 eV higher.", "Some polarisation reaches 1 per μm at 3.96 eV, and at 4.54 eV all of them do, a spread of 0.57 eV. By axis, it is first reached at 4.34 eV along a, 4.54 eV along b and 3.96 eV along c.", "Up to 11 eV, the mean ε₂, smoothed by 0.1 eV, has peaks of 1.8 at 5.8 eV, 2.5 at 8.7 eV and 3.2 at 9.6 eV."]}, "run_times": {"this_property": ["HSE06 single point with band energies (12 atoms, 36 k-points, bands at 4 k-points): 9 s on 16 vCPUs (AMD EPYC).", "r²SCAN single point with independent-particle optics (12 atoms, 72 k-points, 36-point k-mesh for the optics, 96 bands, k·p interpolation between the k-points): 21 s on 4 vCPUs (AMD EPYC).", "r²SCAN single point with independent-particle optics (12 atoms, 72 k-points, 1 k-point for the optics, 22 empty bands): 8 s on 4 vCPUs (AMD EPYC).", "Together these used 4.3 vCPU-minutes."]}}